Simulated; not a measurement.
{"formula": "Ba3AgBiO6", "space_group": "R-3c", "property": "refractive index and optical absorption", "method": {"name": "r²SCAN by independent particles, moved to HSE06's gap, without excitons, local fields, phonons or spin–orbit coupling", "program": "dft", "known_error": "In our tests on 54 crystals with direct gaps over 1.2 eV, it missed the refractive index measured below the gap by 3% on average, while Abbe numbers were about a quarter too high, and absorption near the edge was often only half the measured."}, "notes": ["If p, d or f levels of Bi form a band edge, spin–orbit coupling mixes them, which can brighten a weak or forbidden transition, though not one that parity forbids, and can shrink the spread between polarisations.", "The onsets share the error of HSE06's gap. In our tests on 80 compounds of Cu or Ag, HSE06 missed the measured gap by 0.35 eV on average, and was usually too narrow.", "The remaining notes are on the crystal's structure and ground state.", "r²SCAN puts Cu's and Ag's filled d levels too high, so such a compound's gap is typically 0.8 to 1.5 eV too narrow, and can close."], "values": {"refractive_index_at_long_wavelengths": 2.04, "electronic_permittivity": 4.16, "refractive_index_at_589_nm": 2.1, "refractive_index_at_589_nm_by_polarisation": {"across c": 2.08, "along c": 2.14}, "birefringence_at_long_wavelengths": 0.051, "birefringence_at_589_nm": 0.06, "abbe_number": 21, "onset_of_direct_absorption_at_1_per_μm_eV": 3.28, "onset_above_band_gap_eV": 0.56, "onset_of_direct_absorption_at_10_per_μm_eV": 4.22, "direct_absorption_at_589_nm_per_μm": 0, "efficiency_of_an_ideal_solar_cell_0.5_μm_thick_by_direct_absorption_percent": 2.3}, "structure": {"cell": {"a": 10.37, "c": 12.42}, "sites": [["Ag", "6a", 0, 0, 0.25], ["Ba", "18e", 0.348, 0, 0.25], ["Bi", "6b", 0, 0, 0], ["O", "36f", 0.02, 0.1765, 0.4009]], "relaxed_in": "r²SCAN", "starting_structure": "a guess, made by putting other elements into another crystal's structure, and relaxing or resizing it with learned potentials"}, "ground_state": {"method": "r²SCAN", "program": "dft", "energy_above_hull_meV_per_atom": 0, "magnetic_order": "none"}, "notes_on_the_results": {"notes": ["Every transition is moved up by 1.03 eV, which makes the least direct gap 3.02 eV, as in HSE06. The band gap in HSE06 is 2.72 eV, and without phonons nothing is absorbed between the two.", "The transition across r²SCAN's least direct gap, at Γ, is weak: its Kane energy 2|p|²/m is 0.07 eV, as a mean over polarisations (0.10 across c and 0.00 along c). That is summed over the 4 transitions within about 0.03 eV of the lowest. The first transition at that point whose mean Kane energy is 1 eV or more lies 0.61 eV higher.", "Some polarisation reaches 1 per μm at 3.20 eV, and at 3.43 eV all of them do, a spread of 0.23 eV. By axis, it is first reached at 3.43 eV across c and 3.20 eV along c.", "Up to 10 eV, the mean ε₂, smoothed, has peaks of 2.0 at 4.6 eV, 2.4 at 5.1 eV, 7.5 at 7.4 eV and 4.7 at 9.2 eV.", "Sunlight (AM1.5G) offers 3.8 mA/cm² above the band gap of 2.72 eV, of which a film 500 nm thick on a mirror, with no reflection at its front, absorbs 1.1 by direct transitions. With only the radiative loss of a perfect absorber with that gap, a film's efficiency would be 2.3%."]}, "run_times": {"this_property": ["HSE06 single point (22 atoms, 32 k-points): 30 s on 16 vCPUs (AMD EPYC).", "r²SCAN single point with independent-particle optics, 2 runs (22 atoms, 54 k-points): 23 s (1 k-point for the optics, 64 empty bands) and 24 min (107 empty bands) on 4 vCPUs (AMD EPYC).", "Together these used 1.8 vCPU-hours."]}}